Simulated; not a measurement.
{"material": "amorphous SiO₂/largely crystalline HfO₂ with an oxide layer of 75% Tl and 25% Al", "family": "dipole layers between amorphous silica and largely crystalline hafnia", "design": {"dopant": "Al", "codopant": "Tl", "share": 75}, "added_cations_1e14_per_cm2": {"Al": 1.81, "Tl": 5.44}, "method": "Learned potentials made this structure. NEP89 quenched the two films, and PET-MAD relaxed them, and then, with every mass set to 25 u, melted the middle of the stack at 5000 K, held it at 3200 K for 4.5 ps, cooled it to 1400 K in 9 ps and then to 100 K, and relaxed it. r²SCAN at 500 eV (PAW, Γ point, dipole correction) then relaxed it for up to 12 steps, towards 0.12 eV/Å. Atoms tagged 0 stayed where the potentials put them, and those tagged 2 moved as one body. The undoped stacks' and crystalline oxides' values were calculated beforehand in the DFT code, with the same PAW files. A threshold shift is the vacuum step of a blank, which is the same stack with a layer of HfO₂, less this stack's.", "check_against_measurements": "This method missed its check: for six elements, differences between mean shifts were 0.32 V off, where 0.25 was allowed and predicting no change gives 0.44. That supports a large change's direction, and not its size. The other quantities are unchecked. Measured with Al alone, in other stacks: +40 mV for each 10¹⁴/cm² (Suarez-Segovia et al., IEEE Electron Device Letters), and +0.12 V for 0.56 nm of its oxide (Zheng et al., IEEE Transactions on Electron Devices, 2022). No measured shift was compared for Tl.", "limits": "There is no silicon channel, gate metal or fixed charge, and the layer was put at the interface by hand. The potentials have no explicit long-range electrostatics. PET-MAD's energies favour large dipoles more than r²SCAN's do, so it probably exaggerates differences between layers. The slab's free faces can set its gap. The melt's height is fixed by an assumed volume for each oxide, which the added thickness mostly repeats.", "note": "This is one small glass. Its step scatters from glass to glass by 0.6 to 1.2 V, depending on the layer, so only the mean of many is a prediction. A state's shares are as the DFT code divides it among the atoms, and another division would give other shares.", "zero_of_the_shifts": "The blank only adds HfO₂ to HfO₂, which should shift nothing, yet its vacuum step lies 0.26 ± 0.05 V from that of the stack with no layer, for an unknown cause. So the zero of these shifts is unsure by about that much, and those from the blank were mostly more negative than the measured ones.", "threshold_shift_of_all_cells_V": {"mean": -1.077, "standard_error": 0.091, "cells": 123, "mean_from_the_stack_with_no_layer": -0.815}, "r2SCAN": {"vacuum_step_hafnia_less_silica_eV": 1.085, "slab_gap_eV": 2.994, "highest_filled_state_shares": {"O": 0.95, "Si": 0.0, "Hf": 0.05, "Tl": 0.0, "Al": 0.0}, "lowest_empty_state_shares": {"O": 0.44, "Si": 0.07, "Hf": 0.06, "Tl": 0.43, "Al": 0.0}, "threshold_shift_V": -2.578, "largest_force_left_eV_per_angstrom": 0.063, "dopants": {"Al": {"effective_coordination_number": 3.99, "oxygen_bond_angstrom": 1.769, "share_of_its_oxygens_on_Si": 0.29, "share_of_its_oxygens_on_Hf": 0.57}, "Tl": {"effective_coordination_number": 3.18, "oxygen_bond_angstrom": 2.56, "share_of_its_oxygens_on_Si": 0.05, "share_of_its_oxygens_on_Hf": 0.89}}, "Si_O_Si_bridges": 47, "oxygens_on_one_Si": 2, "O_O_bonds": 0}, "HSE06_on_that_structure": {"vacuum_step_hafnia_less_silica_eV": 1.114, "slab_gap_eV": 3.82}, "structure_from_the_learned_potentials": {"cell_angstrom": [10.5, 10.5, 29.0], "elements": "O Si Si O O Si Si O O Si O O Si O O O O O Si O O O O O O O O O Si O O Si O O O Si Si O O O Si O O O Si O O Si O O Si Si Si O Si O O O O Si O O Si Si Si O Si Si O O O O Hf Hf O Hf Hf O O O Hf Hf O O O O O O O O O O Hf O O O Hf Hf Hf O O O O O O Hf O Hf O O O O O O O O O Hf Hf Hf O O O Hf O O O Hf O O Hf Hf Hf O O Hf O O Hf O O Hf O Hf Tl Tl Tl O Tl Al O O O Tl O Tl Al O", "tags": "10001011111010010011000010101010111011110000100001011100011010100010011012111211221212221212222112122111222112121122222121111112121121222211112211111111111111", "positions_angstrom": [[10.082, 0.006, 9.996], [2.773, 7.508, 6.09], [5.548, 6.995, 6.894], [3.584, 1.217, 7.835], [2.395, 1.537, 10.117], [3.217, 6.475, 8.601], [10.284, 5.1, 10.621], [2.504, 2.998, 12.262], [4.262, 10.234, 9.912], [4.315, 10.031, 11.523], [8.218, 2.527, 9.225], [2.497, 7.604, 7.69], [2.197, 1.521, 11.737], [8.548, 8.969, 5.932], [0.393, 4.509, 6.669], [9.56, 6.878, 13.76], [6.854, 7.806, 7.406], [10.115, 5.268, 9.032], [3.81, 1.19, 9.383], [3.525, 8.641, 11.724], [9.142, 8.653, 8.503], [6.147, 5.694, 6.133], [2.276, 0.732, 5.703], [8.913, 0.657, 7.469], [1.322, 4.809, 11.037], [10.33, 0.14, 5.325], [0.741, 0.911, 12.151], [8.212, 4.478, 7.376], [10.041, 10.428, 11.626], [4.796, 1.503, 5.553], [9.168, 4.001, 11.142], [2.027, 4.667, 6.623], [2.981, 6.764, 10.148], [8.545, 0.284, 12.143], [5.046, 2.152, 9.813], [0.05, 9.358, 8.923], [5.23, 3.742, 9.552], [3.417, 0.61, 12.337], [5.891, 10.228, 11.965], [1.461, 7.27, 12.305], [6.69, 4.342, 6.833], [7.545, 0.778, 5.209], [4.416, 7.71, 5.938], [2.776, 3.269, 6.213], [7.165, 0.588, 11.361], [5.593, 3.934, 7.976], [2.401, 5.958, 5.655], [9.656, 5.201, 7.484], [9.346, 6.672, 6.873], [7.112, 2.202, 11.591], [8.824, 0.057, 5.937], [2.875, 4.414, 11.516], [10.338, 7.381, 12.477], [1.171, 8.589, 9.948], [1.202, 10.078, 6.03], [2.55, 5.073, 8.111], [4.798, 6.534, 8.255], [10.15, 8.969, 12.267], [3.85, 4.301, 10.164], [6.364, 1.635, 5.966], [6.575, 4.324, 10.325], [6.475, 1.238, 7.548], [7.822, 3.283, 10.61], [3.366, 1.736, 6.32], [7.773, 1.135, 8.532], [0.888, 9.844, 7.621], [2.231, 7.897, 11.018], [8.456, 7.984, 7.198], [6.737, 3.186, 5.721], [3.82, 5.206, 12.519], [7.315, 0.191, 9.785], [1.851, 8.677, 5.437], [0.908, 3.656, 19.573], [4.515, 2.22, 23.365], [1.137, 8.372, 18.745], [9.028, 1.414, 17.302], [1.928, 6.606, 18.773], [2.764, 1.072, 23.789], [6.034, 3.383, 18.217], [8.376, 4.744, 15.274], [2.762, 10.138, 22.262], [6.267, 10.136, 22.26], [8.502, 7.737, 18.9], [4.515, 3.473, 21.783], [3.429, 4.078, 17.596], [6.267, 8.764, 23.73], [9.765, 8.763, 23.741], [8.026, 8.725, 21.779], [3.024, 9.929, 19.944], [2.763, 6.325, 23.791], [8.015, 1.674, 19.096], [4.515, 0.749, 21.974], [9.762, 4.883, 22.266], [8.014, 6.001, 21.971], [6.266, 1.072, 23.788], [6.164, 10.005, 20.187], [7.962, 9.57, 19.325], [4.514, 7.471, 23.362], [10.086, 4.269, 16.439], [1.007, 8.725, 21.779], [8.017, 3.475, 21.782], [6.644, 6.092, 13.357], [3.927, 6.898, 19.359], [10.096, 2.409, 15.788], [1.014, 0.752, 21.973], [2.761, 4.884, 22.268], [4.513, 5.998, 21.976], [7.956, 3.649, 19.469], [1.325, 4.579, 15.464], [6.266, 3.513, 23.736], [0.695, 5.198, 18.088], [8.017, 0.752, 21.97], [5.074, 4.245, 15.053], [9.885, 3.082, 18.182], [1.014, 3.474, 21.786], [2.76, 8.764, 23.73], [6.264, 6.323, 23.789], [8.017, 2.219, 23.364], [6.264, 4.885, 22.265], [4.712, 4.881, 18.937], [4.516, 8.724, 21.779], [2.593, 4.836, 20.026], [2.596, 6.788, 16.948], [3.154, 5.146, 15.951], [0.348, 0.294, 17.482], [4.027, 6.596, 14.765], [9.685, 4.511, 20.233], [8.016, 7.471, 23.361], [1.621, 1.825, 19.386], [9.76, 3.511, 23.74], [1.038, 10.356, 19.286], [7.234, 6.912, 17.629], [1.011, 7.472, 23.363], [8.091, 4.942, 17.754], [9.761, 6.319, 23.791], [9.765, 10.133, 22.264], [9.764, 1.068, 23.791], [1.012, 6.0, 21.975], [4.616, 8.73, 19.706], [5.546, 5.775, 17.347], [6.371, 4.89, 20.155], [6.635, 3.915, 16.377], [2.764, 3.514, 23.741], [1.014, 2.218, 23.368], [6.826, 10.118, 15.364], [6.752, 6.993, 11.064], [1.834, 1.604, 15.761], [8.211, 10.046, 17.394], [4.333, 1.744, 19.436], [5.014, 5.548, 13.782], [9.738, 10.184, 20.111], [9.747, 6.521, 11.212], [7.662, 7.378, 15.785], [10.354, 8.458, 16.501], [7.434, 2.124, 16.209], [3.873, 8.55, 15.921], [8.044, 6.276, 14.448], [5.964, 8.424, 18.221]]}, "structure_after_r2SCAN": {"cell_angstrom": [10.5, 10.5, 29.0], "elements": "O Si Si O O Si Si O O Si O O Si O O O O O Si O O O O O O O O O Si O O Si O O O Si Si O O O Si O O O Si O O Si O O Si Si Si O Si O O O O Si O O Si Si Si O Si Si O O O O Hf Hf O Hf Hf O O O Hf Hf O O O O O O O O O O Hf O O O Hf Hf Hf O O O O O O Hf O Hf O O O O O O O O O Hf Hf Hf O O O Hf O O O Hf O O Hf Hf Hf O O Hf O O Hf O O Hf O Hf Tl Tl Tl O Tl Al O O O Tl O Tl Al O", "tags": "10001011111010010011000010101010111011110000100001011100011010100010011012111211221212221212222112122111222112121122222121111112121121222211112211111111111111", "positions_angstrom": [[10.101, 0.049, 9.951], [2.773, 7.508, 6.09], [5.548, 6.995, 6.894], [3.584, 1.217, 7.835], [2.382, 1.627, 10.101], [3.217, 6.475, 8.601], [10.264, 5.137, 10.632], [2.544, 3.081, 12.255], [4.209, 10.263, 9.912], [4.265, 10.059, 11.525], [8.219, 2.526, 9.222], [2.497, 7.604, 7.69], [2.181, 1.619, 11.726], [8.548, 8.969, 5.932], [0.393, 4.509, 6.669], [9.353, 7.175, 13.712], [6.854, 7.806, 7.406], [10.115, 5.268, 9.032], [3.789, 1.227, 9.391], [3.464, 8.673, 11.723], [9.142, 8.653, 8.503], [6.147, 5.694, 6.133], [2.276, 0.732, 5.703], [8.913, 0.657, 7.469], [1.307, 4.84, 11.003], [10.33, 0.14, 5.325], [0.691, 1.071, 12.097], [8.212, 4.478, 7.376], [10.05, 10.516, 11.587], [4.796, 1.503, 5.553], [9.168, 4.014, 11.133], [2.027, 4.667, 6.623], [2.964, 6.789, 10.138], [8.532, 0.254, 12.096], [5.035, 2.176, 9.812], [0.05, 9.358, 8.923], [5.234, 3.766, 9.564], [3.363, 0.654, 12.307], [5.847, 10.255, 11.944], [1.402, 7.255, 12.302], [6.69, 4.342, 6.833], [7.545, 0.778, 5.209], [4.416, 7.71, 5.938], [2.776, 3.269, 6.213], [7.14, 0.589, 11.355], [5.593, 3.934, 7.976], [2.401, 5.958, 5.655], [9.656, 5.201, 7.484], [9.346, 6.672, 6.873], [7.114, 2.202, 11.58], [8.824, 0.057, 5.937], [2.865, 4.504, 11.505], [10.28, 7.48, 12.47], [1.152, 8.568, 9.917], [1.202, 10.078, 6.03], [2.55, 5.073, 8.111], [4.798, 6.534, 8.255], [10.295, 9.073, 12.197], [3.866, 4.356, 10.164], [6.364, 1.635, 5.966], [6.588, 4.332, 10.315], [6.475, 1.238, 7.548], [7.825, 3.29, 10.611], [3.366, 1.736, 6.32], [7.773, 1.135, 8.532], [0.888, 9.844, 7.621], [2.188, 7.894, 11.03], [8.456, 7.984, 7.198], [6.737, 3.186, 5.721], [3.742, 5.394, 12.469], [7.295, 0.194, 9.772], [1.851, 8.677, 5.437], [0.593, 4.236, 19.571], [4.202, 2.792, 23.353], [0.793, 8.914, 18.703], [8.76, 1.982, 17.287], [1.649, 7.183, 18.726], [2.451, 1.644, 23.777], [5.735, 3.907, 18.27], [8.132, 5.232, 15.307], [2.448, 10.71, 22.25], [5.954, 10.708, 22.248], [7.878, 8.341, 18.97], [4.201, 4.045, 21.771], [3.116, 4.599, 17.647], [5.954, 9.335, 23.718], [9.452, 9.334, 23.729], [7.712, 9.297, 21.766], [2.714, 10.494, 19.897], [2.449, 6.896, 23.778], [7.765, 2.218, 19.097], [4.202, 1.32, 21.962], [9.449, 5.454, 22.254], [7.701, 6.573, 21.958], [5.952, 1.643, 23.776], [5.835, 10.542, 20.141], [7.679, 10.23, 19.392], [4.201, 8.043, 23.35], [9.86, 4.832, 16.416], [0.693, 9.297, 21.766], [7.704, 4.047, 21.769], [6.424, 6.487, 13.352], [3.624, 7.442, 19.383], [9.905, 2.966, 15.803], [0.7, 1.324, 21.961], [2.448, 5.456, 22.256], [4.2, 6.57, 21.963], [7.649, 4.232, 19.474], [1.13, 5.132, 15.471], [5.953, 4.085, 23.724], [0.427, 5.76, 18.065], [7.703, 1.324, 21.958], [4.83, 4.734, 15.109], [9.533, 3.698, 18.153], [0.7, 4.045, 21.774], [2.447, 9.336, 23.718], [5.951, 6.895, 23.777], [7.703, 2.79, 23.352], [5.951, 5.457, 22.253], [4.364, 5.414, 19.023], [4.202, 9.295, 21.766], [2.28, 5.398, 20.029], [2.342, 7.377, 16.915], [2.949, 5.701, 16.008], [0.059, 0.825, 17.469], [3.751, 7.043, 14.631], [9.376, 5.094, 20.214], [7.703, 8.043, 23.349], [1.263, 2.393, 19.335], [9.447, 4.083, 23.728], [0.743, 10.901, 19.277], [6.744, 7.539, 17.583], [0.698, 8.044, 23.351], [7.69, 5.579, 17.773], [9.448, 6.891, 23.779], [9.451, 10.705, 22.252], [9.451, 1.64, 23.779], [0.699, 6.571, 21.963], [4.286, 9.298, 19.641], [5.139, 6.293, 17.364], [6.062, 5.474, 20.15], [6.368, 4.457, 16.463], [2.451, 4.085, 23.729], [0.7, 2.79, 23.356], [6.078, 10.698, 15.878], [6.7, 7.103, 11.082], [1.669, 2.246, 15.972], [7.93, 10.59, 17.409], [3.982, 2.302, 19.486], [4.79, 5.938, 13.786], [9.469, 10.739, 20.118], [9.717, 6.553, 11.224], [7.348, 7.867, 15.747], [9.97, 9.077, 16.485], [7.166, 2.673, 16.237], [3.063, 9.109, 15.363], [7.799, 6.737, 14.472], [5.367, 9.083, 17.94]]}, "run_times": ["melt and quench of 2 cells with the learned potential PET-MAD, 64 runs (158 atoms): 2,006 to 5,754 s each on 4 vCPUs (AMD EPYC, Intel Xeon).", "r²SCAN relaxation, 123 runs (158 atoms): 98 to 1,261 s each on 16 vCPUs (AMD EPYC, Intel Xeon).", "HSE06 single point, 4 runs (158 atoms): 378 to 661 s each on 16 vCPUs (AMD EPYC, Intel Xeon)."]}